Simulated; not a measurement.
{"formula": "Pd5Sn2", "space_group": "Ibam", "property": "Bader charges", "method": {"name": "r²SCAN, with Bader's analysis of the density", "program": "our DFT code", "known_error": "In our tests on over 100 crystals, our DFT code's and VASP's mean charges of an element differed by 0.01 e in the median, and by about 0.3 e at most, in perchlorates, where our DFT code's match a calculation with all the electrons."}, "notes": ["A Bader charge is not an oxidation state: in a salt it's usually smaller, and in an alloy it also counts how the atoms share the space.", "Our own script averages the atoms' charges, and gives any maximum of the density on a bond between two like atoms of a non-metal or metalloid to those atoms.", "Electrons between the atoms, as in an electride, count as an atom's unless the density has a maximum there.", "The values leave out spin–orbit coupling."], "structure": {"cell": {"a": 6.546, "b": 12.609, "c": 5.69}, "sites": [["Pd", "4a", 0, 0, 0.25], ["Pd", "8g", 0, 0.2303, 0.25], ["Pd", "8j", 0.1852, 0.4007, 0], ["Sn", "8j", 0.2215, 0.6191, 0]], "relaxed_in": "r²SCAN", "starting_structure": "a calculated one from the Alexandria database"}, "values": {"mean_charges_e": {"Pd": -0.32, "Sn": 0.79}, "mean_basin_volumes_Å3": {"Pd": 17.0, "Sn": 16.2}}, "ground_state": {"method": "r²SCAN", "program": "our DFT code", "energy_above_hull_meV_per_atom": 16, "magnetic_order": "none"}, "run_times": {"this_property": ["Our DFT code, r²SCAN single point with Bader charges (14 atoms, 432 k-points): 22 s on 16 vCPUs (AMD EPYC)."]}}